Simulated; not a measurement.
{"subject": "Diffusion of one Pt adatom on Pt(111) with a quarter monolayer of I", "series": ["Adatoms on Pt(111) with a quarter monolayer of I, in which the adatom changes", "Pt adatoms on Pt(111), with a quarter monolayer of an adsorbate, in which the adsorbate changes"], "substrate": "The cell has Pt₆₄I₄ and one adatom, in 11.08 × 11.08 Å at 60°, and is 24.2 Å high. It was cut from the fcc crystal (a = 3.918 Å in PBEsol), with close-packed rows along x, and its lowest 32 atoms are held. The added element's arrangement is a chosen model, p(2×2) and begun in the fcc hollows, and wasn't compared with others, such as mixed, clustered or misfitted ones. The clean slab was relaxed in each semilocal method, also from one random shake, which found nothing lower by over 0.02 eV. No other reconstruction was tried, whatever the real face does.", "method": {"PBEsol": "Plane-wave PAW in the DFT code, with a cutoff of 420 eV (the middle of a smooth one), 3 × 3 k-points centred on Γ, Gaussian smearing of 0.15 eV extrapolated to zero, and a dipole correction. Sites and saddles were run without spin, unless a test of each found a lower magnetic state. Each site and saddle is converged to 0.03 eV/Å on DFT's own forces, and each saddle's DFT curvature along its path is negative or nearly zero, unless a doubt says otherwise. Forces had an SCF tolerance of 1e-6 eV an atom, which is looser than the default. Each energy had the default, and the program's search for lower electronic states. In a magnetic slab that search keeps the order of the slab's moments.", "r²SCAN+rVV10": "Converged in the same way at its own lattice constant (+0.2%), with a cutoff of 570 eV. PBEsol's points didn't give its barriers, so it had a search of its own, from those paths.", "RPBE": "Converged in the same way at its own lattice constant (+1.9%), with a cutoff of 420 eV. PBEsol's points didn't give its barriers, so it had a search of its own, from those paths.", "search": "The learned potential PET-MAD-S v1.6.0 and then PET-OMAD-S v1.0.0, corrected to this case's 72 PBEsol points, proposed the structures. From 10 unlike places it found 7 sites and traced 29 paths between sites. Exchange with the surface's atoms isn't covered. Every energy here is DFT's, but which sites a saddle joins, and the stability of each point in other directions, rest on that corrected potential.", "left_out": "The energies have no zero-point or thermal part, and no spin–orbit coupling. The cell is neutral, and the surface has no defects but those named."}, "known_errors": ["No measurement on a strained, capped, alloyed or partly covered metal was compared. Against 87 measured barriers on flat faces, mostly of metals, r²SCAN+rVV10's median error is 26% (0.08 eV), more often too high than too low, which misses our mark of 20%. Between cases that share an adatom or a substrate and differ by over 0.1 eV, it has the right order in 169 of 186 pairs, with a mean error of 47% of the mean difference. The measurements have errors too, and those of different laboratories sometimes differ severalfold. On the 67 that all three have, the median errors are 25% in r²SCAN+rVV10, 26% in PBEsol and 19% in RPBE.", "Against 26 measured adsorption energies of metal atoms, nearly all on metals, r²SCAN+rVV10's median error is 26% (0.53 eV; always guessing the measured median gives 15%), and it binds too strongly in 21. That misses our mark of 10%.", "A harder search from other starts, begun on another potential, was made for 24 random cases of this sort. It changed none of 31 barriers by over 0.03 eV, and 2 more had a value in only one of the searches. Rearranged structures are only met by chance, and it met one over 0.1 eV below the usual search's lowest in 1 of those cases. In one its lowest site was 1.6 eV (20%) higher.", "In 15 random cases on flat metals, two more layers with a finer k-mesh and more vacuum changed barriers by a mean of 0.01 eV (2% of their mean size) and at most 0.03 eV, and adsorption energies by a mean of 0.04 eV (1% or less of their mean size) and at most 0.14 eV. In 1 case the larger cell gave no barrier. In one more the two cells' lowest sites were unlike structures, 2.8 eV apart.", "In 11 random cases on flat metals, a wider cell changed barriers by a mean of 0.01 eV (3% of their mean size) and at most 0.07 eV, and adsorption energies by a mean of 0.04 eV (1% of their mean size) and at most 0.11 eV. In one more the two cells' lowest sites were unlike structures, 1.1 eV apart."], "meanings": "An adsorption energy is from the clean slab and the free atom, and is negative where the atom binds. A barrier for hopping is the highest saddle on the lowest route that was found from the adatom's lowest site to a copy of it, less that site's energy. A structure counts as rearranged, and not as a site, if an atom of the slab has left its place, or if the adatom lies over 2 Å below where it would touch the slab from above (by covalent radii). The capping I isn't counted in that height, so a site may lie between the caps or under them. At a site the I may have moved to the next hollow, but not off the slab.", "doubts": ["Some of these results are doubtful; see the notes after them."], "energies_eV": {"barrier for hopping, in the easiest direction": {"PBEsol": 0.695, "r²SCAN+rVV10": 0.522, "RPBE": 0.614}, "adsorption energy": {"PBEsol": -5.79, "r²SCAN+rVV10": -5.554, "RPBE": -4.494}, "adsorption energy in the rearranged structure": {"PBEsol": -5.848}}, "agreement_between_methods": ["The barrier for hopping spans 0.173 eV among these 3 methods, or 28% of their mean size.", "The adsorption energy spans 1.296 eV among these 3 methods, or 25% of their mean size.", "They agree on the sign of each energy that more than one of them gives."], "routes_in_PBEsol": {"barrier for hopping, in the easiest direction": "Routes of this height span the whole plane. On the corrected potential one of them has 6 moves, of 0.0, 3.1, 1.4, 0.2, 0.2 and 1.4 Å, and advances by (5.5, 0.0) Å. A move of under 0.3 Å is the surface's own rearrangement, such as a dimer's flip."}, "sites_and_saddles_in_PBEsol": {"lowest site": {"nearest_neighbours_A": "2 I at 2.58, 1 Pt at 2.59, 2 Pt at 2.62", "height_over_the_clean_slab's_outermost_atom_A": -0.18, "most_displaced_atom_of_the_slab": "I, by 1.29 Å, with its neighbours 1 Pt at 2.58, 1 Pt at 2.65 Å", "adatom's_Bader_charge_e": -0.11, "adatom's_Hirshfeld_moment_muB": 0.0, "change_in_the_work_function_eV": 0.27, "atoms_around_the_adatom_A": "Pt 0.00 0.00 0.00; I 2.31 0.91 0.72; I -2.30 0.91 0.72; Pt 0.00 1.52 -2.10; Pt -1.44 -0.96 -1.97; Pt 1.44 -0.96 -1.97; Pt -2.79 1.40 -1.84; Pt 2.79 1.40 -1.84; Pt 0.00 -3.25 -1.96"}, "saddle of the hop": {"energy_over_the_lowest_site_eV": 0.695, "nearest_neighbours_A": "1 I at 2.60, 1 Pt at 2.61, 1 I at 2.62, 1 Pt at 2.68, 1 Pt at 2.93, 1 I at 2.98", "height_over_the_clean_slab's_outermost_atom_A": -0.07, "most_displaced_atom_of_the_slab": "I, by 2.03 Å, with its neighbours 1 Pt at 2.60, 1 Pt at 2.71, 1 Pt at 2.84 Å", "adatom's_Bader_charge_e": -0.16, "adatom's_Hirshfeld_moment_muB": 0.0, "change_in_the_work_function_eV": 0.15, "adatom's_rough_share_of_the_motion_along_the_path": 0.31, "atoms_around_the_adatom_A": "Pt 0.00 0.00 0.00; I 2.56 -0.30 0.32; Pt 0.91 1.01 -2.23; I -1.37 2.22 0.30; Pt -0.55 -1.48 -2.17; Pt -1.96 0.87 -1.99; I -0.57 -2.93 0.12; Pt 2.26 -1.49 -2.09; Pt -0.51 3.32 -2.05"}, "other site 1": {"energy_over_the_lowest_site_eV": 0.014, "nearest_neighbours_A": "2 Pt at 2.61, 1 Pt at 2.62, 3 I at 2.65", "height_over_the_clean_slab's_outermost_atom_A": -0.17, "most_displaced_atom_of_the_slab": "I, by 1.98 Å, with its neighbours 1 Pt at 2.63, 1 Pt at 2.65 Å", "adatom's_Bader_charge_e": -0.1, "adatom's_Hirshfeld_moment_muB": 0.0, "change_in_the_work_function_eV": 0.43, "atoms_around_the_adatom_A": "Pt 0.00 0.00 0.00; Pt 0.05 -1.63 -2.04; Pt 1.44 0.78 -2.04; Pt -1.41 0.82 -2.05; I 2.22 -1.28 0.68; I -0.09 2.56 0.69; I -2.26 -1.20 0.69; Pt -0.01 3.21 -1.86; Pt -2.79 -1.59 -1.86; Pt 2.82 -1.63 -1.86"}, "rearranged structure": {"energy_over_the_lowest_site_eV": -0.058, "nearest_neighbours_A": "3 Pt at 2.61, 3 I at 2.66", "height_over_the_clean_slab's_outermost_atom_A": -0.2, "most_displaced_atom_of_the_slab": "I, by 2.27 Å, with its neighbours 1 Pt at 2.63, 1 Pt at 2.66 Å", "adatom's_Bader_charge_e": -0.11, "adatom's_Hirshfeld_moment_muB": 0.0, "change_in_the_work_function_eV": 0.44, "atoms_around_the_adatom_A": "Pt 0.00 0.00 0.00; Pt -0.02 1.66 -2.01; Pt 1.43 -0.85 -2.01; Pt -1.43 -0.83 -2.02; I 0.08 -2.56 0.72; I -2.17 1.35 0.72; I 2.22 1.28 0.71; Pt 2.75 1.59 -1.85; Pt 0.01 -3.23 -1.83; Pt -2.79 1.62 -1.83"}}, "in_the_other_searches": {"r²SCAN+rVV10": {"lowest site": {"nearest_neighbours_A": "1 Pt at 2.58, 2 Pt at 2.61, 2 I at 2.62", "size_of_the_adatom's_moment_muB": 0.01}, "saddle of the easiest hop": {"nearest_neighbours_A": "1 I at 2.57, 1 I at 2.59, 2 Pt at 2.64", "size_of_the_adatom's_moment_muB": 0.03}}, "RPBE": {"lowest site": {"nearest_neighbours_A": "1 Pt at 2.64, 2 I at 2.64, 2 Pt at 2.67", "size_of_the_adatom's_moment_muB": 0.0}, "saddle of the easiest hop": {"nearest_neighbours_A": "1 I at 2.56, 1 Pt at 2.59, 1 Pt at 2.60, 1 Pt at 2.71", "size_of_the_adatom's_moment_muB": 0.0}}}, "clean_surface": {"work_function_eV": {"PBEsol": 4.4, "r²SCAN+rVV10": 4.56, "RPBE": 4.46}, "largest_Hirshfeld_moment_of_an_atom_muB": {"PBEsol": 0.0, "r²SCAN+rVV10": 0.38, "RPBE": 0.0}}, "free_atom": {"moment_muB": {"PBEsol": 2.0, "r²SCAN+rVV10": 2.0, "RPBE": 2.0}, "has_fractional_occupations_in": ["PBEsol"]}, "notes_on_the_results": {"doubts": ["PBEsol converged on a lower saddle than the one given, which the search's last paths don't include, so it may have missed a lower route.", "RPBE converged on a lower saddle than the one given, which the search's last paths don't include, so it may have missed a lower route.", "The search met a structure in which the atom has gone beneath the surface, or displaced or reacted with its atoms, and which is 0.06 eV lower in PBEsol and 0.06 eV lower in r²SCAN+rVV10. So any barriers are those of a metastable adatom, and the barrier to that structure, which wasn't calculated, may be lower.", "In PBEsol and r²SCAN+rVV10 a path between sites that is lower than the hop leads down into a rearranged structure, on the corrected potential. It wasn't counted as a hop, so the atom may well sink or react before it hops, and no rates are given.", "The separate search in r²SCAN+rVV10 gave a lower barrier for hopping in the easiest direction. Its saddle isn't quite PBEsol's, so the difference may be a missed path's, and not the functional's.", "For the rearranged structure, the program warned in r²SCAN+rVV10 that it couldn't confirm the electronic state as the lowest.", "The clean slab is magnetic in r²SCAN+rVV10 (up to 0.38 μB on an atom), but not in PBEsol and RPBE. That magnetism may be an error of the functional, which its values then carry."]}, "run_times": ["r²SCAN+rVV10 relaxation of a bulk metal in the DFT code (1 atoms): 10 s on 8 vCPUs (AMD EPYC).", "r²SCAN+rVV10 relaxation of a clean slab (68 atoms): 1,825 s on 16 vCPUs (AMD EPYC).", "PBEsol relaxation of a bulk metal in the DFT code (1 atoms): 7 s on 8 vCPUs (AMD EPYC).", "PBEsol relaxation of a clean slab, 2 runs (68 atoms): 100 to 402 s each on 16 vCPUs (AMD EPYC).", "search for sites and paths on the learned potential PET-MAD-S v1.6.0 (69 atoms): 1,991 s on 8 vCPUs (Intel Xeon).", "PBEsol single points that steer the search in the DFT code, 18 runs (69 atoms): 66 to 313 s each on 16 vCPUs (AMD EPYC, AMD EPYC 9755, Intel Xeon, Intel Xeon 6975P-C).", "search for sites and paths on the learned potential PET-OMAD-S v1.0.0, corrected to the DFT points so far, 14 runs (69 atoms): 253 to 2,541 s each on 16 vCPUs (AMD EPYC, Intel Xeon).", "PBEsol points that settle a minimum, and its search for lower states, in the DFT code, 3 runs (69 atoms): 363 to 435 s each on 16 vCPUs (Intel Xeon, Intel Xeon 6975P-C).", "PBEsol points that settle a saddle, and its search for lower states, in the DFT code, 4 runs (69 atoms): 618 to 1,627 s each on 16 vCPUs (AMD EPYC 9755, Intel Xeon).", "PBEsol single point of a clean slab, with the search for lower states, in the DFT code (68 atoms): 254 s on 16 vCPUs (Intel Xeon).", "PBEsol states of a free atom in the DFT code (1 atoms): 16 s on 8 vCPUs (AMD EPYC).", "r²SCAN+rVV10 single point of a clean slab, with the search for lower states, in the DFT code (68 atoms): 5,589 s on 16 vCPUs (Intel Xeon).", "r²SCAN+rVV10 states of a free atom in the DFT code (1 atoms): 323 s on 8 vCPUs (AMD EPYC).", "r²SCAN+rVV10 points that settle a minimum, and its search for lower states, in the DFT code, 3 runs (69 atoms): 1,639 to 3,767 s each on 16 vCPUs (AMD EPYC, AMD EPYC 9755, Intel Xeon).", "r²SCAN+rVV10 points that settle a saddle, and its search for lower states, in the DFT code, 4 runs (69 atoms): 1,016 to 1,627 s each on 16 vCPUs (AMD EPYC, Intel Xeon).", "r²SCAN+rVV10 single points that steer the search in the DFT code, 18 runs (69 atoms): 721 to 2,903 s each on 16 vCPUs (AMD EPYC, Intel Xeon).", "RPBE relaxation of a bulk metal in the DFT code (1 atoms): 8 s on 8 vCPUs (AMD EPYC).", "RPBE relaxation of a clean slab, 2 runs (68 atoms): 89 to 585 s each on 16 vCPUs (AMD EPYC).", "RPBE single point of a clean slab, with the search for lower states, in the DFT code (68 atoms): 395 s on 16 vCPUs (AMD EPYC).", "RPBE states of a free atom in the DFT code (1 atoms): 24 s on 8 vCPUs (AMD EPYC).", "RPBE points that settle a minimum, and its search for lower states, in the DFT code, 5 runs (69 atoms): 342 to 811 s each on 16 vCPUs (AMD EPYC, Intel Xeon).", "RPBE points that settle a saddle, and its search for lower states, in the DFT code, 6 runs (69 atoms): 135 to 1,032 s each on 16 vCPUs (AMD EPYC, Intel Xeon).", "RPBE single points that steer the search in the DFT code, 16 runs (69 atoms): 71 to 436 s each on 16 vCPUs (AMD EPYC, Intel Xeon)."]}